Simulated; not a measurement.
{"formula": "Pd8Sn2Sb", "space_group": "Immm", "property": "relaxed structure and formation energy", "method": {"name": "r²SCAN", "program": "dft", "known_error": "On alloys and other crystals with few anions or none in our tests, it missed measured formation enthalpies by 0.05 eV per atom and volumes by 1.5% on average. Its competing phases and elements may have used any of our builds. Put on one zero, their energies agreed within 0.13 meV per atom in nine of ten, but about one magnetic run in fifty ended in another state."}, "notes": ["A learned potential took the relaxation's first steps, and DFT finished it. No distortion of lower symmetry was looked for, except any that an order of spins or orbitals brings, so the crystal may be unstable against one.", "The values with spin–orbit coupling rest on a further run, with no atom moved. All the others leave it out.", "The hull is built from a list of measured and predicted phases of these elements, in the same method. Most of those were relaxed by a learned potential and then loosely by DFT, which in a few left the potential's cell as it was.", "In our tests the cohesive energies of 22 transition metals missed by 0.4 eV per atom on average, and a compound carries its elements' errors in proportion.", "The states at the Fermi level are averaged over about 0.1 eV.", "A label such as Pd1 counts that element's sites, in the structure's order.", "The formation energy is relative to fcc Pd (ferromagnetic in r²SCAN, unlike the real metal; the moments lower that metal by about 10 meV per Pd atom), grey Sn and rhombohedral Sb.", "Our list of phases has no other structure of this formula, so none was compared.", "r²SCAN puts grey tin, the reference for Sn, about 0.1 eV per atom too far below white tin, the metal (against the real difference in Mehl et al., arXiv:2010.07168). So a metal's formation energy can be about 0.1 eV too high for each Sn atom, as our fit to measured intermetallics also finds, with a wide scatter. That changes its energy above the hull only where elemental Sn is a competing phase."], "structure": {"cell": {"a": 4.136, "b": 7.384, "c": 12.146}, "sites": [["Pd", "4g", 0, 0.2921, 0], ["Pd", "4i", 0, 0, 0.1527], ["Pd", "8l", 0, 0.2355, 0.3382], ["Sn", "4j", 0.5, 0, 0.3212], ["Sb", "2b", 0, 0.5, 0.5]], "relaxed_in": "r²SCAN", "before_relaxation": {"source": "a calculated one from the Alexandria database", "space_group": "Immm", "cell": {"a": 4.174, "b": 7.516, "c": 12.161}, "sites": [["Pd", "4g", 0, 0.2965, 0], ["Pd", "4i", 0, 0, 0.1489], ["Pd", "8l", 0, 0.2348, 0.3379], ["Sn", "4j", 0.5, 0, 0.3191], ["Sb", "2b", 0, 0.5, 0.5]]}}, "values": {"formation_energy_eV_per_atom": -0.45, "energy_above_hull_meV_per_atom": 39, "cohesive_energy_eV_per_atom": 4.26, "band_gap_eV": 0.0, "states_at_fermi_level_per_eV_per_atom": 0.39, "unenhanced_sommerfeld_coefficient_mJ_per_K2_per_mol_of_atoms": 0.91, "density_g_per_cm3": 10.84, "volume_Å3_per_atom": 16.86, "magnetic_order": "none", "formation_energy_with_spin_orbit_eV_per_atom": -0.443, "band_gap_with_spin_orbit_eV": 0.0, "states_at_fermi_level_with_spin_orbit_per_eV_per_atom": 0.39, "dimensions_of_bonding": 3, "is_polar": false, "nearest_neighbours_Å": {"Pd–Sn": 2.66, "Pd–Sb": 2.77}, "neighbours": {"Pd1": "2 Sn at 2.66 Å, 7 Pd (2 at 2.84, 4 at 2.86 and 1 at 3.07 Å) and 2 Sb at 2.99 Å", "Pd2": "2 Sb at 2.78 Å, 8 Pd (2 at 2.84 and 6 at 2.85 Å) and 2 Sn at 2.91 Å [cuboctahedron]", "Pd3": "3 Sn (2 at 2.71 and 1 at 2.75 Å), 1 Sb at 2.77 Å and 7 Pd (3 at 2.85, 2 at 2.86 and 2 at 2.99 Å)", "Sn": "10 Pd at 2.66 to 2.91 Å", "Sb": "12 Pd (4 at 2.77, 4 at 2.78 and 4 at 2.99 Å) [cuboctahedron]"}, "shortest_distances_of_other_pairs_Å": {"Sn–Sb": 3.9}, "lowest_mixture_of_other_formulas": [{"formula": "Pd3Sn", "space_group": "Pm-3m", "share_of_atoms": 0.485, "formation_energy_eV_per_atom": -0.5, "structure_is_from": "the Materials Project"}, {"formula": "Pd8Sb3", "space_group": "R-3c", "share_of_atoms": 0.333, "formation_energy_eV_per_atom": -0.45, "structure_is_from": "the Materials Project"}, {"formula": "Pd2Sn", "space_group": "Pnma", "share_of_atoms": 0.182, "formation_energy_eV_per_atom": -0.528, "structure_is_from": "the Materials Project"}], "energy_above_that_mixture_meV_per_atom": 39}, "notes_on_the_results": {"notes": ["No lower state came from starting with parallel spins."]}, "run_times": {"relaxation_and_ground_state": ["The learned potential PET-MAD, first guess at the structure, which DFT may not use (11 atoms): 13 s on 4 vCPUs (AMD EPYC).", "r²SCAN single point, 5 runs (11 atoms): from 16 s (192 k-points, light settings) to 53 s (480 k-points) on 4 vCPUs (Intel Xeon), summing to 2.6 min.", "r²SCAN relaxation (11 atoms, 225 k-points, 5 steps): 7 s on 16 vCPUs (AMD EPYC).", "r²SCAN single point with band energies (11 atoms, 240 k-points, bands at 192 k-points): 11 s on 16 vCPUs (AMD EPYC).", "r²SCAN single point with density of states (11 atoms, 135 k-points, 1,080-point k-mesh for the density of states): 7 s on 16 vCPUs (AMD EPYC).", "r²SCAN+SOC single point with density of states (11 atoms, 135 k-points, 1,080-point k-mesh for the density of states): 85 s on 16 vCPUs (Intel Xeon).", "Together these used 41 vCPU-minutes."]}}